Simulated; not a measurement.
{"formula": "AgCu2MnS4", "space_group": "I-42m", "property": "orbital make-up of the electronic states", "method": {"name": "r²SCAN, with Löwdin's projections of the states", "program": "our DFT code", "known_error": "In our tests on 61 crystals, our DFT code and VASP agreed within 0.05 eV on a centre and 1 point on a share nine times in ten, but another choice of orbitals often changes a share by 10 to 60% of itself, and typically moves a centre by 0.1 eV, or by 0.3 for an early metal's d and 0.7 for a metal's p."}, "notes": ["Our DFT code projects the states on free atoms' orbitals, made orthogonal by Löwdin's method, and our own script averages over energy, so counts and shares are approximate.", "A shell's centre is the mean energy of the middle 80% of its filled states, over all its element's atoms, and its marks are the means around their 10% and 90% points. Its count includes its share of the bonds, so a formally empty shell has one too.", "Energies are from the Fermi level, and states are counted down to −12 eV, or −17 for S 3p. A shell may have gaps between its marks, so its centre is a mean and needn't be a level. Weight in a distant band can pull a mark far out, and the centre too.", "Densities of states are of both spins, and are converged to about 5%, except beside narrow peaks and in dips. Those at the Fermi level are averaged over about 0.1 eV, so beside a steep edge they take in its tail.", "The rest of the states lies in shells that aren't named, such as most elements' outer s, or in no orbital, as between the atoms. Most metals' empty p shells aren't projected on, so their neighbours' counts and shares take in part of that weight.", "The remaining notes are on the crystal's structure and ground state.", "Without a U, r²SCAN can turn an insulating sulfide or selenide with moments into a metal, as r²SCAN did GaV₄S₈ in our tests, though most such metals had no gap in HSE06 either.", "r²SCAN can give a metal moments that are too large, or that the real one lacks, and can choose the wrong order."], "structure": {"cell": {"a": 5.406, "c": 10.382}, "sites": [["Ag", "2a", 0, 0, 0], ["Cu", "4d", 0, 0.5, 0.25], ["Mn", "2b", 0, 0, 0.5], ["S", "8i", 0.2276, 0.2276, 0.3658]], "relaxed_in": "r²SCAN", "starting_structure": "a calculated one from the Alexandria database"}, "values": {"filled_shells": {"Ag 4d": {"electrons_per_atom": 9.7, "centre_eV": -3.67, "lower_mark_eV": -5.0, "upper_mark_eV": -1.8}, "Cu 3d": {"electrons_per_atom": 9.5, "centre_eV": -2.45, "lower_mark_eV": -4.3, "upper_mark_eV": -0.9}, "Mn 3d": {"electrons_per_atom": 5.4, "centre_eV": -2.92, "lower_mark_eV": -4.8, "upper_mark_eV": -0.8}, "S 3p": {"electrons_per_atom": 4.8, "centre_eV": -3.49, "lower_mark_eV": -5.3, "upper_mark_eV": -0.6}}, "states_at_the_fermi_level_per_eV_per_atom": 0.47, "mean_states_per_eV_per_atom_in_ranges_from_the_fermi_level": {"−1.5 to 0 eV": 0.93, "−0.3 to 0 eV": 0.62, "0 to 0.3 eV": 0.37, "0 to 1.5 eV": 0.25}, "shares_at_the_fermi_level_percent": {"S 3p": 52, "Cu 3d": 25, "Mn 3d": 13, "Ag 4d": 5, "the rest": 6}, "states_at_the_fermi_level_per_eV_per_atom_of_its_element": {"Ag 4d": 0.17, "Cu 3d": 0.47, "Mn 3d": 0.5, "S 3p": 0.49}}, "ground_state": {"method": "r²SCAN", "program": "our DFT code", "energy_above_hull_meV_per_atom": 66, "magnetic_order": "ferrimagnetic"}, "notes_on_the_results": {"notes": ["Within 1.5 eV of the Fermi level the density of states, per eV and atom and averaged over about 0.1 eV, is highest (1.19) at −1.35 eV. It stays above half of that from −2.93 to −0.18 eV, which reaches beyond those 1.5 eV. Within 1.5 eV of the Fermi level it is lowest (0.042) at the upper end of that range."]}, "run_times": {"this_property": ["Our DFT code, r²SCAN single point with density of states (8 atoms, 8×8×8 k-mesh, 14×14×14 k-mesh for the density of states, spin-polarised): 53 s on 16 vCPUs (AMD EPYC)."]}}